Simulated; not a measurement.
{"formula": "Ni2Se2BrCl", "space_group": "Pmm2", "property": "one free layer's structure and bands, and the energy to peel it off the crystal", "method": {"name": "r²SCAN+rVV10", "program": "dft", "known_error": "Layers with moments or a Hubbard U are all but untested against measurement, and in our tests of r²SCAN+rVV10 on others its exfoliation energies lay within the wide scatter of measurements for three crystals and 35% under the one measurement for a fourth, and of gapless layers only graphene has been compared, whose work function it put 0.3 eV too low."}, "notes": ["The layer is polar, so its work functions are for its lower face and then its upper one, by the heights in its structure.", "The layer's values leave out spin–orbit coupling.", "The free layer keeps the order of spins that it has within the crystal, and no other was tried.", "Without a Hubbard U, r²SCAN can turn an insulating oxide or halide with moments into a metal, so the real layer may have a gap.", "The shortest contact between the crystal's layers is Br–Cl.", "The layer was relaxed with about 14 Å of vacuum between its images, keeping its symmetry, and wasn't tested for distortions or unstable vibrations. Its cell is converged to about 0.3% by its stress, with any steps made between relaxations in fixed cells.", "The space group and the ground state are the bulk crystal's, as are the sizes of the errors in the later notes, though their warnings about the method hold for the layer too.", "The remaining notes are on the crystal's structure and ground state.", "Without a U, r²SCAN+rVV10 can turn an insulating oxide or halide with moments into a metal.", "r²SCAN+rVV10 can give a metal moments that are too large, or that the real one lacks, and can choose the wrong order."], "structure": {"free_layer": {"layer_group_in_its_standard_setting": "pmm2", "cell": {"a": 6.059, "b": 6.059, "gamma": 112.68}, "columns": ["element", "x", "y", "height_Å", "moment_within_its_sphere_μB"], "atoms": [["Ni", 0.0, 0.5, -0.857, -0.55], ["Ni", 0.5, 0.0, -0.857, 0.55], ["Ni", 0.0, 0.0, 1.033, 0.47], ["Ni", 0.5, 0.5, 1.033, -0.47], ["Se", 0.25, 0.25, -0.589, 0.0], ["Se", 0.75, 0.75, -0.589, 0.0], ["Se", 0.25, 0.75, 0.771, 0.0], ["Se", 0.75, 0.25, 0.771, 0.0], ["Br", 0.25, 0.75, -2.567, 0.0], ["Br", 0.75, 0.25, -2.567, 0.0], ["Cl", 0.25, 0.25, 2.567, 0.0], ["Cl", 0.75, 0.75, 2.567, 0.0]], "relaxed_in": "r²SCAN+rVV10"}, "bulk_crystal": {"cell": {"a": 3.371, "b": 5.071, "c": 7.061}, "sites": [["Ni", "1a", 0, 0, 0], ["Ni", "1d", 0.5, 0.5, 0.2609], ["Se", "1b", 0, 0.5, 0.0317], ["Se", "1c", 0.5, 0, 0.2296], ["Br", "1b", 0, 0.5, 0.5002], ["Cl", "1c", 0.5, 0, 0.7835]], "relaxed_in": "r²SCAN+rVV10", "starting_structure": "a calculated one, made by putting other elements into a structure from the Materials Project or the Crystallography Open Database and relaxing it with the learned potential PET-OMat"}}, "values": {"exfoliation_energy_meV_per_Å2": 19.5, "exfoliation_energy_meV_per_atom": 56, "layer_band_gap_eV": 0.0, "layer_states_at_fermi_level_per_eV_per_atom": 0.47, "layer_work_function_eV": [5.61, 5.98], "layer_step_in_vacuum_level_eV": 0.37, "layer_magnetic_order": "antiferromagnetic", "layer_thickness_between_outermost_nuclei_Å": 5.13, "layer_strain_when_freed_percent": {"least": -0.6, "greatest": -0.4}, "layer_spacing_in_the_crystal_Å": 7.06, "shortest_contact_between_layers_Å": 3.64}, "ground_state": {"method": "r²SCAN+rVV10", "program": "dft", "energy_above_hull_meV_per_atom": 109, "magnetic_order": "antiferromagnetic"}, "notes_on_the_results": {"notes": ["The cell given is the layer's magnetic one, with 2 times the area of its chemical cell."]}, "run_times": {"this_property": ["r²SCAN+rVV10 single point, 5 runs (12 atoms, spin-polarised): from 33 s (81 k-points, cell with vacuum) to 1.8 min (810 k-points) on 16 vCPUs (AMD EPYC), summing to 5.7 min.", "r²SCAN+rVV10 relaxation in a fixed cell, 5 runs (12 atoms, 81 k-points, spin-polarised, cell with vacuum): from 39 s to 49 s (both of those: 4 steps) on 16 vCPUs (AMD EPYC), summing to 3.6 min.", "r²SCAN+rVV10 single point with band energies (12 atoms, 81 k-points, bands at 156 k-points, spin-polarised, cell with vacuum): 2.1 min on 16 vCPUs (AMD EPYC).", "Together these used 3.0 vCPU-hours."]}}